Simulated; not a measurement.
{"formula": "GeNb3S6", "space_group": "P6_3/mcm", "property": "shifts of the vibrations at Γ with pressure", "method": {"name": "harmonic modes at Γ, from force constants by perturbation theory in r²SCAN, in cells with 2% less and more volume, with the shape and atoms relaxed", "program": "The DFT code, with our own scripts for the modes and their slopes", "known_error": "In our only test on a metal, Sb, the slope was nearly twice the measured one, while in 14 insulators without moments, half of 62 measured slopes, all under 10 cm⁻¹ per GPa, were met within 0.4."}, "notes": ["A Grüneisen parameter is −d ln ν/d ln V, and a slope is that times the frequency over the bulk modulus, both at zero pressure and 0 K.", "Under 50 cm⁻¹ neither a Grüneisen parameter nor a slope counts as a value, since a small error in the forces can change them much.", "In our tests, two codes' Grüneisen parameters differed by up to 0.15 for lines above 170 cm⁻¹, and mostly by up to 0.4 for those from 90 to 150, and none under 90 was compared. For a line near 90 cm⁻¹ that pressure softens fast, they were −5.9 and −4.4.", "In our tests on 20 non-magnetic metals in r²SCAN, 1.5 times the k-points along each axis changed the highest line's Grüneisen parameter by 3% or less in 18, and by 10 and 14% in the other two.", "The k-points can move a metal's low modes far: in our tests a denser mesh raised one by half in one metal, and made a large imaginary one real in another."], "caution": "Some of these results are doubtful; see the notes after them.", "structure": {"cell": {"a": 5.81, "c": 13.557}, "sites": [["Ge", "2b", 0, 0, 0], ["Nb", "2a", 0, 0, 0.25], ["Nb", "4c", "1/3", "2/3", 0.25], ["S", "12k", 0.3339, 0, 0.135]], "relaxed_in": "r²SCAN", "starting_structure": "a measured one from the Crystallography Open Database"}, "values": {"highest_mode_slope_cm-1_per_GPa": 3.4, "highest_mode_gruneisen_parameter": 0.56, "least_gruneisen_parameter_of_modes_from_50_cm-1": 0.08, "modes": [{"frequency_cm-1": 46, "symmetry": "A2u", "allowed_in": "infrared", "gruneisen_parameter": null, "slope_cm-1_per_GPa": null, "kinetic_energy_and_motion": "Ge 86%"}, {"frequency_cm-1": 48, "symmetry": "E2g", "allowed_in": "Raman", "gruneisen_parameter": null, "slope_cm-1_per_GPa": null, "kinetic_energy_and_motion": "Nb 61%, S 39%"}, {"frequency_cm-1": 71, "symmetry": "B1u", "allowed_in": "neither Raman nor infrared", "gruneisen_parameter": 11.7, "slope_cm-1_per_GPa": 12.6, "kinetic_energy_and_motion": "Ge 99%"}, {"frequency_cm-1": 80, "symmetry": "B2g", "allowed_in": "neither Raman nor infrared", "gruneisen_parameter": 1.6, "slope_cm-1_per_GPa": 2.0, "kinetic_energy_and_motion": "Nb 62%, S 38%"}, {"frequency_cm-1": 90, "symmetry": "E2u", "allowed_in": "neither Raman nor infrared", "gruneisen_parameter": 3.3, "slope_cm-1_per_GPa": 4.6, "kinetic_energy_and_motion": "Ge 99%"}, {"frequency_cm-1": 93, "symmetry": "E1u", "allowed_in": "infrared", "gruneisen_parameter": 3.4, "slope_cm-1_per_GPa": 4.8, "kinetic_energy_and_motion": "Ge 83%"}, {"frequency_cm-1": 169, "symmetry": "E1u", "allowed_in": "infrared", "gruneisen_parameter": 0.9, "slope_cm-1_per_GPa": 2.3, "kinetic_energy_and_motion": "Nb 74%, S 26%"}, {"frequency_cm-1": 169, "symmetry": "A2u", "allowed_in": "infrared", "gruneisen_parameter": 0.5, "slope_cm-1_per_GPa": 1.2, "kinetic_energy_and_motion": "Nb 67%, S 33%"}, {"frequency_cm-1": 170, "symmetry": "B1g", "allowed_in": "neither Raman nor infrared", "gruneisen_parameter": 0.08, "slope_cm-1_per_GPa": 0.2, "kinetic_energy_and_motion": "Nb 70%, S 30%"}, {"frequency_cm-1": 171, "symmetry": "E2g", "allowed_in": "Raman", "gruneisen_parameter": 0.86, "slope_cm-1_per_GPa": 2.2, "kinetic_energy_and_motion": "Nb 74%, S 26%"}, {"frequency_cm-1": 172, "symmetry": "A1u", "allowed_in": "neither Raman nor infrared", "gruneisen_parameter": 0.22, "slope_cm-1_per_GPa": 0.6, "kinetic_energy_and_motion": "Nb 71%, S 29%"}, {"frequency_cm-1": 176, "symmetry": "B2g", "allowed_in": "neither Raman nor infrared", "gruneisen_parameter": 0.58, "slope_cm-1_per_GPa": 1.6, "kinetic_energy_and_motion": "Nb 69%, S 31%"}, {"frequency_cm-1": 195, "symmetry": "E2g", "allowed_in": "Raman", "gruneisen_parameter": 0.64, "slope_cm-1_per_GPa": 1.9, "kinetic_energy_and_motion": "Nb 83%, S 17%"}, {"frequency_cm-1": 197, "symmetry": "E1u", "allowed_in": "infrared", "gruneisen_parameter": 0.69, "slope_cm-1_per_GPa": 2.1, "kinetic_energy_and_motion": "Nb 77%, S 19%"}, {"frequency_cm-1": 253, "symmetry": "E2u", "allowed_in": "neither Raman nor infrared", "gruneisen_parameter": 1.15, "slope_cm-1_per_GPa": 4.4, "kinetic_energy_and_motion": "S 100%; stretches Nb–S"}, {"frequency_cm-1": 255, "symmetry": "E1g", "allowed_in": "Raman", "gruneisen_parameter": 0.35, "slope_cm-1_per_GPa": 1.4, "kinetic_energy_and_motion": "S 100%"}, {"frequency_cm-1": 257, "symmetry": "E2u", "allowed_in": "neither Raman nor infrared", "gruneisen_parameter": 0.42, "slope_cm-1_per_GPa": 1.6, "kinetic_energy_and_motion": "S 99%"}, {"frequency_cm-1": 283, "symmetry": "E1g", "allowed_in": "Raman", "gruneisen_parameter": 1.03, "slope_cm-1_per_GPa": 4.4, "kinetic_energy_and_motion": "S 100%; stretches Nb–S"}, {"frequency_cm-1": 311, "symmetry": "B1u", "allowed_in": "neither Raman nor infrared", "gruneisen_parameter": 0.39, "slope_cm-1_per_GPa": 1.9, "kinetic_energy_and_motion": "S 99%"}, {"frequency_cm-1": 313, "symmetry": "A1g", "allowed_in": "Raman", "gruneisen_parameter": 0.25, "slope_cm-1_per_GPa": 1.2, "kinetic_energy_and_motion": "S 100%"}, {"frequency_cm-1": 316, "symmetry": "A2g", "allowed_in": "neither Raman nor infrared", "gruneisen_parameter": 0.73, "slope_cm-1_per_GPa": 3.5, "kinetic_energy_and_motion": "S 100%"}, {"frequency_cm-1": 318, "symmetry": "E2u", "allowed_in": "neither Raman nor infrared", "gruneisen_parameter": 0.65, "slope_cm-1_per_GPa": 3.1, "kinetic_energy_and_motion": "S 100%"}, {"frequency_cm-1": 319, "symmetry": "B2u", "allowed_in": "neither Raman nor infrared", "gruneisen_parameter": 0.8, "slope_cm-1_per_GPa": 3.9, "kinetic_energy_and_motion": "S 100%"}, {"frequency_cm-1": 323, "symmetry": "A2u", "allowed_in": "infrared", "gruneisen_parameter": 0.68, "slope_cm-1_per_GPa": 3.4, "kinetic_energy_and_motion": "S 67%, Nb 32%; stretches Nb–S"}, {"frequency_cm-1": 326, "symmetry": "E1g", "allowed_in": "Raman", "gruneisen_parameter": 0.85, "slope_cm-1_per_GPa": 4.2, "kinetic_energy_and_motion": "S 100%"}, {"frequency_cm-1": 327, "symmetry": "E1u", "allowed_in": "infrared", "gruneisen_parameter": 0.86, "slope_cm-1_per_GPa": 4.3, "kinetic_energy_and_motion": "S 77%, Nb 23%; stretches Nb–S"}, {"frequency_cm-1": 328, "symmetry": "B2g", "allowed_in": "neither Raman nor infrared", "gruneisen_parameter": 0.58, "slope_cm-1_per_GPa": 2.9, "kinetic_energy_and_motion": "S 69%, Nb 31%; stretches Nb–S"}, {"frequency_cm-1": 328, "symmetry": "B1g", "allowed_in": "neither Raman nor infrared", "gruneisen_parameter": 0.85, "slope_cm-1_per_GPa": 4.2, "kinetic_energy_and_motion": "S 70%, Nb 30%; stretches Nb–S"}, {"frequency_cm-1": 329, "symmetry": "A1u", "allowed_in": "neither Raman nor infrared", "gruneisen_parameter": 0.88, "slope_cm-1_per_GPa": 4.4, "kinetic_energy_and_motion": "S 71%, Nb 29%; stretches Nb–S"}, {"frequency_cm-1": 332, "symmetry": "E2g", "allowed_in": "Raman", "gruneisen_parameter": 0.71, "slope_cm-1_per_GPa": 3.6, "kinetic_energy_and_motion": "S 76%, Nb 24%; stretches Nb–S"}, {"frequency_cm-1": 341, "symmetry": "E1u", "allowed_in": "infrared", "gruneisen_parameter": 0.31, "slope_cm-1_per_GPa": 1.6, "kinetic_energy_and_motion": "S 75%, Nb 25%; stretches Nb–S"}, {"frequency_cm-1": 347, "symmetry": "B1u", "allowed_in": "neither Raman nor infrared", "gruneisen_parameter": 0.45, "slope_cm-1_per_GPa": 2.4, "kinetic_energy_and_motion": "S 100%; stretches Nb–S"}, {"frequency_cm-1": 349, "symmetry": "E2g", "allowed_in": "Raman", "gruneisen_parameter": 0.27, "slope_cm-1_per_GPa": 1.4, "kinetic_energy_and_motion": "S 64%, Nb 36%; stretches Nb–S"}, {"frequency_cm-1": 351, "symmetry": "E1u", "allowed_in": "infrared", "gruneisen_parameter": 0.51, "slope_cm-1_per_GPa": 2.7, "kinetic_energy_and_motion": "S 62%, Nb 38%; stretches Nb–S"}, {"frequency_cm-1": 360, "symmetry": "E2g", "allowed_in": "Raman", "gruneisen_parameter": 0.78, "slope_cm-1_per_GPa": 4.3, "kinetic_energy_and_motion": "S 79%, Nb 21%; stretches Nb–S"}, {"frequency_cm-1": 364, "symmetry": "A1g", "allowed_in": "Raman", "gruneisen_parameter": 0.34, "slope_cm-1_per_GPa": 1.9, "kinetic_energy_and_motion": "S 100%; stretches Nb–S"}, {"frequency_cm-1": 388, "symmetry": "A2u", "allowed_in": "infrared", "gruneisen_parameter": 0.57, "slope_cm-1_per_GPa": 3.4, "kinetic_energy_and_motion": "S 56%, Nb 44%; stretches Nb–S"}, {"frequency_cm-1": 394, "symmetry": "B2g", "allowed_in": "neither Raman nor infrared", "gruneisen_parameter": 0.56, "slope_cm-1_per_GPa": 3.4, "kinetic_energy_and_motion": "S 62%, Nb 38%; stretches Nb–S"}], "bulk_modulus_GPa": 66, "percent_change_of_axes_for_1_percent_of_volume": {"a": 0.23, "c": 0.53}}, "ground_state": {"method": "r²SCAN", "program": "dft", "energy_above_hull_meV_per_atom": 0, "magnetic_order": "none"}, "notes_on_the_results": {"notes": ["The line at 46 cm⁻¹ would turn imaginary within the range of volume, so its slope holds only close to the relaxed crystal.", "If it's really a metal, free electrons largely hide the infrared lines.", "A separate calculation of its harmonic spectrum, by frozen waves, found no imaginary mode at its own wavevectors."]}, "run_times": {"this_property": ["r²SCAN relaxation in a fixed cell, 5 runs (20 atoms, 324 k-points): from 12 s (1 step) to 22 s (3 steps) on 16 vCPUs (AMD EPYC), summing to 80 s.", "r²SCAN DFPT Γ-point phonons with their ground state, 3 runs (20 atoms, 324 k-points): 34 to 39 min each on 16 vCPUs (AMD EPYC), summing to 1.8 h.", "Together these used 29 vCPU-hours."]}}